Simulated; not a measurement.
{"formula": "LaMnC", "space_group": "P-1", "property": "orbital make-up of the electronic states", "method": {"name": "r²SCAN, with Löwdin's projections of the states", "program": "our DFT code", "known_error": "In our tests on 61 crystals, our DFT code and VASP agreed within 0.05 eV on a centre and 1 point on a share nine times in ten, but another choice of orbitals often changes a share by 10 to 60% of itself, and typically moves a centre by 0.1 eV, or by 0.3 for an early metal's d and 0.7 for a metal's p."}, "notes": ["Our DFT code projects the states on free atoms' orbitals, made orthogonal by Löwdin's method, and our own script averages over energy, so counts and shares are approximate.", "A shell's centre is the mean energy of the middle 80% of its filled states, over all its element's atoms, and its marks are the means around their 10% and 90% points. Its count includes its share of the bonds, so a formally empty shell has one too.", "Energies are from the Fermi level, and states are counted down to −12 eV, or −17 for La 5d and C 2p. A shell may have gaps between its marks, so its centre is a mean and needn't be a level. Weight in a distant band can pull a mark far out, and the centre too.", "Densities of states are of both spins, and are converged to about 5%, except beside narrow peaks and in dips. Those at the Fermi level are averaged over about 0.1 eV, so beside a steep edge they take in its tail.", "The rest of the states lies in shells that aren't named, such as most elements' outer s, or in no orbital, as between the atoms. Most metals' empty p shells aren't projected on, so their neighbours' counts and shares take in part of that weight.", "The d shell of La is wide enough to take in part of the neighbours' states, so its weight in the filled states and at the Fermi level can be too high.", "The f shell of La is empty in the free atom, so its count is mixed in from other states, and its weight in the filled states and at the Fermi level depends much on the projection.", "The remaining notes are on the crystal's structure and ground state.", "r²SCAN can give a metal moments that are too large, or that the real one lacks, and can choose the wrong order."], "caution": "The crystal's structure or ground state is in some doubt; see the notes after the results.", "structure": {"cell": {"a": 3.833, "b": 6.314, "c": 9.305, "alpha": 88.88, "beta": 87.72, "gamma": 74.29}, "sites": [["La", "2i", 0.1072, 0.4418, 0.1698], ["La", "2i", 0.3692, 0.0554, 0.6706], ["Mn", "2i", 0.1917, 0.6258, 0.5311], ["Mn", "2i", 0.302, 0.8738, 0.0338], ["C", "2i", 0.1812, 0.1634, 0.948], ["C", "2i", 0.3291, 0.3396, 0.4453]], "relaxed_in": "r²SCAN", "starting_structure": "a calculated one from the Alexandria database"}, "values": {"filled_shells": {"La 5d": {"electrons_per_atom": 2.1, "centre_eV": -2.18, "lower_mark_eV": null, "upper_mark_eV": -0.5}, "La 4f": {"electrons_per_atom": 0.2, "centre_eV": -1.83, "lower_mark_eV": -5.3, "upper_mark_eV": -0.3}, "Mn 3d": {"electrons_per_atom": 5.7, "centre_eV": -2.35, "lower_mark_eV": -4.9, "upper_mark_eV": -0.6}, "C 2p": {"electrons_per_atom": 3.3, "centre_eV": -3.51, "lower_mark_eV": -5.2, "upper_mark_eV": -1.5}}, "states_at_the_fermi_level_per_eV_per_atom": 0.28, "mean_states_per_eV_per_atom_in_ranges_from_the_fermi_level": {"−1.5 to 0 eV": 0.77, "−0.3 to 0 eV": 0.48, "0 to 0.3 eV": 0.47, "0 to 1.5 eV": 0.73}, "shares_at_the_fermi_level_percent": {"Mn 3d": 44, "La 5d": 36, "C 2p": 7, "La 4f": 5, "the rest": 8}, "states_at_the_fermi_level_per_eV_per_atom_of_its_element": {"La 5d": 0.3, "La 4f": 0.04, "Mn 3d": 0.37, "C 2p": 0.059}}, "ground_state": {"method": "r²SCAN", "program": "our DFT code", "energy_above_hull_meV_per_atom": 78, "magnetic_order": "antiferromagnetic"}, "notes_on_the_results": {"notes": ["Part of La 5d lies far down, among the s bands, which pull its lower mark down to −7.2 eV, so that isn't given as a value.", "Within 1.5 eV of the Fermi level the density of states, per eV and atom and averaged over about 0.1 eV, is highest (1.29) at −1.00 eV. It stays above half of that from −1.63 to −0.63 eV, which reaches beyond those 1.5 eV. Within 1.5 eV of the Fermi level it is lowest (0.28) at the Fermi level.", "The remaining notes are on the crystal's structure and ground state.", "The crystal's relaxation began in space group Pnma with 12 atoms in the primitive cell, and didn't keep that symmetry.", "Another structure of this formula, one from Alexandria in space group P4/nmm, lies 10 meV per atom below the crystal."]}, "run_times": {"this_property": ["Our DFT code, r²SCAN single point with density of states (24 atoms, 120 k-points, 770-point k-mesh for the density of states, spin-polarised): 5.7 min on 16 vCPUs (AMD EPYC)."]}}